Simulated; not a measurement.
{"case": "Hf in place of Si at the interface of SiO₂ on Si(111), abrupt model", "method": "The results below are calculated by density functional theory, and not measured. Each follows the name of its functional. The learned potential PET-MAD relaxed 258 starting structures. From its lowest, undistorted sites, forms found in other regions and displacements of the best, r²SCAN in our DFT code (PAW, 500 eV, Gaussian smearing of 0.1 eV) relaxed 28 to 0.02 eV/Å on a shifted 3×3 k-mesh, and gave the listed sites' values on 6×6. The slab has a dipole correction. Its two ends are held, at the distance that PET-MAD's relaxation or else the clean cell gave, unless r²SCAN's stress across it was over 0.3 GPa and so reset that. HSE06, also in our DFT code, ran on the whole cell at r²SCAN's structures. Its value is its difference from r²SCAN on 3×3, added to r²SCAN's. Taking that on 2×2 instead moves the energies and shifts that are given by up to 0.01 eV. For the lower density, only each region's lowest site, and any undistorted rival of a distorted one, were relaxed again by r²SCAN in a wider cell, with spin where they had it and values on 3×3. The meshes leave a change of under about 0.03 eV between the densities unresolved. A site has spin only where a moment is given. Nothing has spin–orbit coupling.", "check_against_measurements": "This method failed its check against measurements: at Si/SiO₂, r²SCAN missed six segregation energies from silicon's interior by 0.46 eV (root mean square), binding all five donors and acceptors 0.4 to 0.5 eV too weakly, and HSE06 did no better. Four energies that involve the oxide's interior put the dopant 2.5 to 4.6 eV too high there, and five potential steps missed measured changes in the band offset, mostly at unknown densities of dopant, by 1.06 eV, against 0.64 eV for guessing no change. No measurement tested the offsets themselves, which site is lowest, or any interface but SiO₂ on Si and on SiC.", "numerical_checks": "In 13 cases at insulators, r²SCAN single points in VASP came within 0.06 eV of our DFT code's for one segregation energy each and any shift, and a finer k-mesh moved those by up to 0.03 eV. A longer search found one lower site for that energy, of N by 0.18 eV, and a form of Se in Si that only a dense sheet can take.", "limits": "This is one ordered interface at 0 K, with one dopant atom in each cell. It has no steps, dislocations, vacancies, clusters or second phases, which can dominate a real sample, and nothing tests whether so much of the dopant would dissolve.", "interface": "Calculated figures here are r²SCAN's, unless another method is named. The slab has 30 Å of Si(111), at r²SCAN's lattice constant (a = 5.444 Å), under 14 Å of SiO₂. The oxide is one small network of SiO₄ tetrahedra, of about 2.4 g/cm³ on average, which stands in for the glass but repeats with the cell. The middle of its widest cage is about 2.8 Å from the nearest atom. No bond dangles, and hydrogen closes both outer faces. The cell has four Si atoms that bond both to O and to the semiconductor, with which they are counted. They lie in one plane, and each has one O neighbour. It is from 256 networks that were annealed by switching bonds under a model of springs. Of the denser ones with this bonding, the learned potential PET-MAD picked and annealed four of low energy, and r²SCAN's energies chose among those. A real interface has many local structures, and this is only one. It was relaxed in r²SCAN with its top free, and its outer atoms at both ends are held from then on. Two dozen coolings of 3 ps with PET-MAD, which began at 700 to 1900 K, reached no lower structure (by more than 0.015 eV, once r²SCAN had relaxed the nearest).", "definitions": "The segregation energy is that of the cell with Hf on the lowest site found at the interface, less that with it on the lowest found in one side's interior, both in place of Si. It is negative where the dopant prefers the interface, which reaches from about 4.3 Å under the boundary to 2.9 Å over it. The boundary is the height at which Si, below, meets SiO₂. The energies in sites count from that lowest site at the interface. Every cell is neutral and has one dopant, so in an interior too the dopants form a sheet. Its carriers can pass to the other side, 1 to 2 nm away, so that reference isn't a bulk crystal's at a set Fermi level. The shift, or potential step, is the rise that the dopant gives to the bands of SiO₂ against those of Si, from the electrostatic potential at each side's deep atoms. Hf was also tried in place of O or as an interstitial, with DFT only where the potential put that near the lowest. Sites that replace different atoms are compared at the chemical potentials that the crystals Si and SiO₂ set, which is the oxygen-poor limit, with silica or germania in the quartz form.", "warnings": ["Some of these results are doubtful; see the notes after them."], "dopant_density_in_1e14_per_cm2": 1.95, "segregation_energy_eV": {"from the interior of Si": {"r2SCAN": -3.98, "HSE06": -4.09}, "from the interior of SiO₂": {"r2SCAN": null, "HSE06": null}}, "potential_step_eV": {"r2SCAN": -0.26, "HSE06": -0.29}, "lowest_site_at_the_interface": {"relaxed_in": "r2SCAN", "place": "the interface", "sort": "in place of Si", "height_over_the_boundary_A": 1.9, "neighbours": "4 O at 1.93 to 1.95 Å", "replaces_atom": 100}, "partition_energy_eV": {"inside SiO₂ less inside Si": {"r2SCAN": null, "HSE06": null}}, "at_a_lower_density_in_r2SCAN": {"dopant_density_in_1e14_per_cm2": 0.49, "segregation_energy_eV": {"from the interior of Si": -4.24, "from the interior of SiO₂": null}, "potential_step_eV": -0.09, "neighbours_at_the_interface": "4 O at 1.94 to 1.96 Å"}, "sites": [{"relaxed_in": "r2SCAN", "place": "the interior of Si", "sort": "in place of Si", "height_over_the_boundary_A": -13.3, "neighbours": "4 Si at 2.57 to 2.59 Å", "replaces_atom": 33, "counts_as_the_interface": false, "energy_eV": {"r2SCAN": 4.04}}, {"relaxed_in": "r2SCAN", "place": "the interior of Si", "sort": "in place of Si", "height_over_the_boundary_A": -13.0, "neighbours": "5 Si at 2.54 to 3.02 Å", "replaces_atom": 33, "moved_off_that_site_A": 0.9, "counts_as_the_interface": false, "energy_eV": {"r2SCAN": 3.98, "HSE06": 4.09}, "raises_the_upper_ends_levels_against_the_lowers_by_eV": {"r2SCAN": -0.24}}, {"relaxed_in": "r2SCAN", "place": "the sixth atomic layer of Si", "sort": "in place of Si", "height_over_the_boundary_A": -7.9, "neighbours": "4 Si at 2.57 to 2.60 Å", "replaces_atom": 22, "counts_as_the_interface": false, "energy_eV": {"r2SCAN": 3.96}}, {"relaxed_in": "r2SCAN", "place": "the third atomic layer of Si", "sort": "in place of Si", "height_over_the_boundary_A": -3.7, "neighbours": "4 Si at 2.58 to 2.66 Å", "replaces_atom": 11, "counts_as_the_interface": true, "energy_eV": {"r2SCAN": 3.66}, "potential_step_eV": {"r2SCAN": 0.14}}, {"relaxed_in": "r2SCAN", "place": "the first atomic layer of Si", "sort": "in place of Si", "height_over_the_boundary_A": -0.5, "neighbours": "1 O at 1.93 Å and 3 Si at 2.56 to 2.60 Å", "replaces_atom": 3, "counts_as_the_interface": true, "energy_eV": {"r2SCAN": 2.32}, "potential_step_eV": {"r2SCAN": -0.15}}, {"relaxed_in": "r2SCAN", "place": "the interface", "sort": "in place of Si", "height_over_the_boundary_A": 1.9, "neighbours": "4 O at 1.93 to 1.95 Å", "replaces_atom": 100, "counts_as_the_interface": true, "energy_eV": {"r2SCAN": 0.0, "HSE06": 0.0}, "potential_step_eV": {"r2SCAN": -0.26, "HSE06": -0.29}}, {"relaxed_in": "r2SCAN", "place": "the interface", "sort": "in place of Si", "height_over_the_boundary_A": 2.4, "neighbours": "4 O at 1.90 to 1.96 Å", "replaces_atom": 90, "counts_as_the_interface": true, "energy_eV": {"r2SCAN": 0.18}, "potential_step_eV": {"r2SCAN": -0.18}}, {"relaxed_in": "r2SCAN", "place": "the interface", "sort": "in place of Si", "height_over_the_boundary_A": 2.5, "neighbours": "4 O at 1.92 to 1.95 Å", "replaces_atom": 96, "counts_as_the_interface": true, "energy_eV": {"r2SCAN": 0.03, "HSE06": -0.05}, "potential_step_eV": {"r2SCAN": -0.15, "HSE06": -0.17}}, {"relaxed_in": "r2SCAN", "place": "the interior of SiO₂", "sort": "in place of Si", "height_over_the_boundary_A": 7.0, "neighbours": "5 O at 1.90 to 2.63 Å", "replaces_atom": 86, "counts_as_the_interface": false, "energy_eV": {"r2SCAN": 0.86}, "raises_the_upper_ends_levels_against_the_lowers_by_eV": {"r2SCAN": -0.19}}, {"relaxed_in": "r2SCAN", "place": "the interior of SiO₂", "sort": "in place of Si", "height_over_the_boundary_A": 8.5, "neighbours": "4 O at 1.90 to 1.95 Å", "replaces_atom": 88, "largest_move_of_another_atom_A": 1.1, "counts_as_the_interface": false, "energy_eV": {"r2SCAN": 0.67, "HSE06": 0.66}}], "change_in_an_electrons_potential_energy": {"about": "In r²SCAN, with the dopant on that lowest site: the median over the other atoms in slices of 4 Å, against the deep atoms of Si.", "height_over_the_boundary_A": [-29, -26, -22, -18, -14, -11, -6, -2, 2, 6, 10, 13], "eV": [0.0, 0.0, 0.0, 0.0, 0.0, 0.0, -0.01, -0.01, 0.12, -0.25, -0.25, -0.25]}, "why_null": ["For r²SCAN's segregation energy from SiO₂, HSE06's segregation energy from SiO₂, r²SCAN's partition energy, HSE06's partition energy and the lower density's energy from SiO₂: such values for the interior of SiO₂ missed measurements by 2.5 eV or more, so the calculated energies in the oxide are given only in sites."], "structures": {"about": "Cartesian positions in Å, both relaxed in r²SCAN. The doped one has the lowest site at the interface, and began from PET-MAD's relaxed structure. Atoms count from 1.", "cell": [[7.6995, 0.0, 0.0], [-3.8497, 6.668, 0.0], [0.0, 0.0, 59.3645]], "boundary_z": 37.83, "held_atoms": [73, 74, 75, 76, 77, 78, 79, 80, 81, 82, 83, 84, 85, 87, 95, 97, 102, 103, 104, 105, 106, 133, 135, 136, 137], "clean": ["Si -0.003 0.026 36.989", "Si 1.909 3.301 36.971", "Si -1.857 3.451 37.050", "Si -0.095 6.568 37.022", "Si 0.038 4.425 36.076", "Si 3.847 4.451 36.265", "Si 5.708 1.147 36.424", "Si 1.915 1.099 36.168", "Si 0.008 4.441 33.764", "Si 3.843 4.448 33.896", "Si 5.740 1.131 33.997", "Si 1.921 1.112 33.829", "Si 3.852 2.231 33.096", "Si 1.938 5.596 33.103", "Si -1.942 5.554 33.063", "Si -0.036 2.196 33.088", "Si 3.852 2.227 30.738", "Si 1.931 5.580 30.741", "Si -1.939 5.557 30.711", "Si -0.023 2.209 30.729", "Si 7.694 0.002 29.917", "Si 1.913 3.341 29.978", "Si 5.767 3.334 29.932", "Si 3.845 0.005 29.950", "Si 7.693 0.003 27.568", "Si 1.916 3.339 27.609", "Si 5.768 3.335 27.578", "Si 3.845 0.004 27.591", "Si -0.004 4.449 26.805", "Si 3.838 4.444 26.799", "Si 5.766 1.114 26.792", "Si 1.921 1.120 26.804", "Si -0.004 4.448 24.446", "Si 3.841 4.445 24.442", "Si 5.767 1.114 24.437", "Si 1.921 1.117 24.445", "Si 3.843 2.225 23.651", "Si 1.918 5.559 23.653", "Si -1.931 5.560 23.663", "Si -0.005 2.226 23.657", "Si 3.845 2.225 21.294", "Si 1.920 5.558 21.296", "Si -1.930 5.559 21.303", "Si -0.004 2.225 21.299", "Si -0.004 0.002 20.513", "Si 1.919 3.336 20.510", "Si -1.929 3.337 20.513", "Si 3.844 0.002 20.512", "Si -0.003 0.002 18.155", "Si 1.921 3.336 18.153", "Si -1.928 3.336 18.155", "Si 3.845 0.001 18.154", "Si -0.004 4.447 17.367", "Si 3.846 4.447 17.368", "Si 5.771 1.113 17.369", "Si 1.921 1.113 17.367", "Si -0.003 4.447 15.009", "Si 3.847 4.447 15.010", "Si 5.772 1.113 15.011", "Si 1.922 1.113 15.010", "Si 3.847 2.224 14.224", "Si 1.922 5.558 14.224", "Si -1.928 5.558 14.223", "Si -0.003 2.224 14.224", "Si 3.848 2.223 11.867", "Si 1.923 5.558 11.867", "Si -1.927 5.557 11.866", "Si -0.002 2.223 11.867", "Si 7.698 0.001 11.080", "Si 1.923 3.335 11.080", "Si 5.773 3.335 11.080", "Si 3.848 0.001 11.080", "Si 0.000 0.000 8.728", "Si 1.925 3.334 8.728", "Si -1.925 3.334 8.728", "Si 3.850 0.000 8.728", "Si 0.000 4.445 7.942", "Si 3.850 4.445 7.942", "Si 5.775 1.111 7.942", "Si 1.925 1.111 7.942", "H 0.000 4.445 6.457", "H 3.850 4.445 6.457", "H 5.775 1.111 6.457", "H 1.925 1.111 6.457", "Si 2.287 1.168 51.659", "Si 2.491 3.436 44.731", "Si 1.581 5.508 50.801", "Si 3.311 1.171 46.487", "Si -0.495 3.458 43.922", "Si 3.984 6.159 40.111", "Si -1.504 6.296 43.937", "Si 6.313 1.844 46.240", "Si -1.431 3.344 48.886", "Si 3.271 2.044 42.216", "Si -0.104 3.111 51.699", "Si 1.782 3.826 40.104", "Si 3.868 3.603 50.452", "Si -0.815 6.386 49.168", "Si 3.232 6.323 44.504", "Si -0.975 5.029 39.561", "Si 6.200 1.301 42.102", "H -1.187 3.105 52.683", "H 4.755 4.374 51.335", "H 2.774 0.407 52.812", "H 2.295 6.449 51.670", "O 2.065 0.166 50.391", "O 0.715 6.342 49.714", "O -0.356 0.714 45.705", "O -2.202 5.630 40.468", "O 1.002 3.012 44.299", "O 2.234 2.674 41.144", "O 4.702 1.626 41.550", "O -0.373 6.230 38.627", "O 2.866 2.672 46.100", "O 1.775 3.212 38.610", "O 2.524 5.002 45.069", "O -0.909 2.472 47.642", "O 3.476 3.057 43.483", "O 0.186 0.079 38.617", "O 0.293 4.436 40.406", "O 2.616 4.533 50.013", "O 2.847 0.781 47.976", "O -1.190 4.918 48.621", "O -3.062 5.897 43.852", "O -1.621 3.825 38.657", "O -0.893 2.714 42.561", "O -0.567 5.029 43.649", "O 2.921 4.956 40.202", "O 2.675 0.153 45.421", "O 4.912 1.086 46.415", "O 6.100 0.307 43.385", "O -1.481 3.035 45.142", "O 0.621 4.569 51.729", "O 2.603 0.710 42.792", "O 3.382 2.294 51.261", "O 0.907 1.902 52.067", "O -0.637 2.844 50.195", "O 4.677 3.134 49.123", "O 7.243 0.670 41.044"], "doped": ["Si 0.068 0.020 36.861", "Si 1.949 3.325 36.855", "Si -1.808 3.449 36.842", "Si 0.056 6.661 36.771", "Si 0.098 4.466 35.920", "Si 3.890 4.456 36.105", "Si 5.844 1.178 36.151", "Si 1.979 1.124 36.033", "Si 0.073 4.461 33.601", "Si 3.894 4.464 33.731", "Si 5.831 1.152 33.759", "Si 1.974 1.132 33.682", "Si 3.907 2.246 32.928", "Si 1.999 5.607 32.910", "Si -1.885 5.573 32.909", "Si 0.046 2.227 32.887", "Si 3.902 2.243 30.566", "Si 1.986 5.591 30.552", "Si -1.885 5.574 30.550", "Si 0.043 2.232 30.536", "Si 7.751 0.018 29.740", "Si 1.975 3.358 29.782", "Si 5.819 3.353 29.762", "Si 3.896 0.020 29.777", "Si 7.743 0.016 27.390", "Si 1.968 3.353 27.419", "Si 5.814 3.351 27.405", "Si 3.891 0.018 27.416", "Si 0.042 4.463 26.628", "Si 3.889 4.460 26.616", "Si 5.812 1.128 26.619", "Si 1.969 1.132 26.622", "Si 0.036 4.460 24.268", "Si 3.884 4.458 24.260", "Si 5.808 1.126 24.262", "Si 1.962 1.128 24.264", "Si 3.884 2.237 23.472", "Si 1.958 5.571 23.476", "Si -1.890 5.572 23.480", "Si 0.034 2.238 23.480", "Si 3.878 2.234 21.115", "Si 1.953 5.568 21.119", "Si -1.896 5.569 21.121", "Si 0.028 2.235 21.121", "Si 0.027 0.012 20.334", "Si 1.951 3.346 20.332", "Si -1.897 3.346 20.333", "Si 3.876 0.011 20.331", "Si 0.022 0.009 17.976", "Si 1.946 3.343 17.974", "Si -1.903 3.344 17.975", "Si 3.871 0.009 17.974", "Si 0.020 4.454 17.187", "Si 3.870 4.454 17.189", "Si 5.795 1.120 17.189", "Si 1.945 1.120 17.188", "Si 0.015 4.452 14.830", "Si 3.864 4.452 14.831", "Si 5.789 1.118 14.831", "Si 1.939 1.118 14.830", "Si 3.863 2.229 14.044", "Si 1.938 5.563 14.044", "Si -1.912 5.563 14.044", "Si 0.013 2.229 14.044", "Si 3.858 2.226 11.687", "Si 1.933 5.560 11.687", "Si -1.917 5.560 11.687", "Si 0.008 2.226 11.687", "Si 7.706 0.004 10.900", "Si 1.932 3.338 10.900", "Si 5.781 3.338 10.900", "Si 3.856 0.004 10.900", "Si 0.000 0.000 8.548", "Si 1.925 3.334 8.548", "Si -1.925 3.334 8.548", "Si 3.850 0.000 8.548", "Si 0.000 4.445 7.762", "Si 3.850 4.445 7.762", "Si 5.775 1.111 7.762", "Si 1.925 1.111 7.762", "H 0.000 4.445 6.277", "H 3.850 4.445 6.277", "H 5.775 1.111 6.277", "H 1.925 1.111 6.277", "Si 2.287 1.168 51.659", "Si 2.422 3.389 44.679", "Si 1.581 5.508 50.801", "Si 3.300 1.093 46.481", "Si -0.555 3.394 43.840", "Si 3.945 6.180 40.033", "Si -1.539 6.199 44.010", "Si 6.301 1.826 46.233", "Si -1.430 3.345 48.882", "Si 3.197 1.949 42.243", "Si -0.104 3.111 51.699", "Si 2.016 3.711 40.044", "Si 3.868 3.603 50.452", "Si -0.814 6.386 49.172", "Si 3.213 6.239 44.572", "Hf -0.826 5.118 39.597", "Si 6.124 1.188 42.103", "H -1.187 3.105 52.683", "H 4.755 4.374 51.335", "H 2.774 0.407 52.812", "H 2.295 6.449 51.670", "O 2.065 0.166 50.391", "O 0.717 6.345 49.715", "O -0.376 0.664 45.745", "O -2.257 5.988 40.592", "O 0.939 2.970 44.228", "O 2.328 2.442 40.986", "O 4.599 1.420 41.650", "O -0.067 6.438 38.406", "O 2.796 2.540 45.994", "O 1.783 3.254 38.503", "O 2.447 4.936 45.116", "O -0.918 2.494 47.616", "O 3.391 3.093 43.395", "O 0.160 0.034 38.506", "O 0.690 4.433 40.600", "O 2.615 4.533 50.012", "O 2.838 0.789 47.990", "O -1.186 4.919 48.625", "O -3.078 5.746 43.992", "O -1.619 3.749 38.464", "O -0.967 2.629 42.487", "O -0.630 4.965 43.540", "O 3.262 4.723 40.095", "O 2.738 -0.055 45.505", "O 4.902 1.076 46.432", "O 6.157 0.224 43.401", "O -1.514 2.970 45.084", "O 0.621 4.569 51.729", "O 2.459 0.733 42.974", "O 3.382 2.294 51.261", "O 0.907 1.902 52.067", "O -0.637 2.844 50.195", "O 4.679 3.135 49.123", "O 6.947 0.581 40.879"]}, "notes_on_the_results": {"warnings": ["In r²SCAN a site at the interface is only 0.03 eV over the interface's lowest and gives a shift of −0.15 eV, so the shift hangs on which is taken.", "Inside Si, the lowest site is a distorted one only at the higher density, and the lower density's values take an undistorted one.", "Inside SiO₂, the lowest site is a distorted one only at the higher density, and the lower density's values take an undistorted one.", "In r²SCAN the segregation energy from Si changes by −0.26 eV at the lower density, so the main value isn't a lone dopant's."]}, "run_times": ["r²SCAN relaxation in our DFT code, 43 runs (139 to 140 atoms): 63 to 355 s each on 16 vCPUs (AMD EPYC, Intel Xeon).", "search of the dopant's sites with the learned potential PET-MAD (139 atoms): 465 s on 16 vCPUs (Intel Xeon).", "r²SCAN single point in our DFT code, 24 runs (2 to 139 atoms): 4 to 273 s each on 16 vCPUs (AMD EPYC).", "HSE06 single point in our DFT code, 10 runs (139 atoms): 55 to 188 s each on 16 vCPUs (AMD EPYC).", "r²SCAN relaxation in our DFT code, 6 runs (556 atoms): 221 to 1,785 s each on 32 vCPUs (AMD EPYC).", "r²SCAN single point in our DFT code, 6 runs (556 atoms): 184 to 585 s each on 32 vCPUs (AMD EPYC).", "r²SCAN band edges of a bulk crystal in our DFT code, 2 runs (2 atoms): 4 to 5 s each on 16 vCPUs (AMD EPYC).", "HSE06 band edges of a bulk crystal in our DFT code (2 atoms): 6 s on 16 vCPUs (AMD EPYC)."]}